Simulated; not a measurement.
{"formula": "Rb2WO4", "space_group": "C2/m", "property": "point defect", "of": {"defect": "Co on W's site"}, "method": {"name": "HSE06 supercell at one k-point, with the atoms held where r²SCAN left them after a search in PBEsol, and corrected for its size", "program": "VASP 6.6.1, with our DFT code for the band gap and the permittivities, and pydefect 0.10.1 for the correction", "known_error": "Twelve levels of V to Ni in five semiconductors, none an oxide or halide, lay 0.2 eV too near the valence band on average and up to 0.75."}, "notes": ["Charges from +1 to −4 were calculated, in a supercell of 56 atoms whose images lie 10.1 Å apart. There, at one mean-value k-point, away from Γ, VASP relaxed 30 defect structures with PBEsol, and then, with r²SCAN, the best at each charge that the defect held. A relaxation stops, often at its first step in the second functional, once it is predicted to gain under 4 meV more in the first or 8 meV in the second, and that gain is counted. One that runs out of steps may have up to 50 meV left. The size correction (after Kumagai and Oba) uses a static permittivity of 5.0 to 8.0 by axis.", "Where Co has a partly filled d or f shell, its levels are less sure, since its structures and spins come from semilocal functionals, and a hybrid too can misplace such a shell.", "Only the nearest neighbours are listed, so longer bonds may be left out.", "In such a compound of W, HSE06's gap may be too wide as well as too narrow, and the levels' depths err with it.", "The remaining notes are on the crystal's structure and ground state.", "In a wide-gap oxide of Ti, V, Nb, Ta, Mo or W, the gap in r²SCAN is typically 0 to 15% below the measured edge of absorption, by our tests."], "caution": "Some of these results are doubtful; see the notes after them.", "structure": {"cell": {"a": 12.874, "b": 6.27, "c": 7.874, "beta": 115.82}, "sites": [["Rb", "4i", 0.0104, 0, 0.2368], ["Rb", "4i", 0.3444, 0, 0.2553], ["W", "4i", 0.3257, 0, 0.7774], ["O", "4i", 0.1746, 0, 0.6258], ["O", "4i", 0.4097, 0, 0.6472], ["O", "8j", 0.1421, 0.2681, 0.0782]], "relaxed_in": "r²SCAN", "starting_structure": "a measured one from the Crystallography Open Database"}, "values": {"host_band_gap_eV": 6.17, "stable_charges": [1, 0, -1, -2], "transition_levels": [{"charges": "+1/0", "above_valence_band_eV": 0.81, "below_conduction_band_eV": 5.36}, {"charges": "0/-1", "above_valence_band_eV": 2.91, "below_conduction_band_eV": 3.27}, {"charges": "-1/-2", "above_valence_band_eV": 4.25, "below_conduction_band_eV": 1.92}]}, "ground_state": {"method": "r²SCAN", "program": "our DFT code", "energy_above_hull_meV_per_atom": 0, "magnetic_order": "none"}, "notes_on_the_results": {"notes": ["VASP then ran HSE06 on four of the defect's structures and on the perfect cell, with the atoms held. Those are the states that were stable in r²SCAN or might become so, with any other spin that lay lowest in PBEsol but that neither of the two could hold, and the hybrid hasn't tested any other charge. The valence-band top is the perfect cell's highest level, moved by r²SCAN's step from its k-point to the true top, and the gap of 6.2 eV is HSE06's by our DFT code. These values leave out spin–orbit coupling, which hardly changes the ground state's gap.", "As the Fermi level rises through the gap, the defect's charge goes from +1 to 0, then −1, then −2. (+1/0) lies 0.81 eV above the valence-band top and 5.36 eV below the conduction-band bottom. (0/−1) lies 2.91 eV above the valence-band top and 3.27 eV below the conduction-band bottom. (−1/−2) lies 4.25 eV above the valence-band top and 1.92 eV below the conduction-band bottom.", "Counting from the valence-band top, the study from r²SCAN's energies, in the same gap, has (+1/0) at 1.31 eV; (0/−1) at 3.26 eV; (−1/−2) at 4.79 eV.", "At a charge of −2, with five unpaired electrons and 66% of the atoms' spin on one Co, it has 4 O at 1.81 Å, where W had 4 O at 1.78 Å. At a charge of −1, with four unpaired electrons and 66% of the atoms' spin on one Co, it has 4 O at 1.74 Å, where W had 4 O at 1.78 Å. At a charge of 0, with one unpaired electron and 64% of the atoms' spin on one Co, it has 4 O at 1.66 Å, where W had 4 O at 1.78 Å. At a charge of +1, with two unpaired electrons and 56% of the atoms' spin on one Co, it has 4 O at 1.64 Å, where W had 4 O at 1.78 Å.", "At a charge of +1, HSE06 leaves a force of 0.8 eV/Å, net of any in the perfect cell, on an atom, so that state might gain up to some tenths of an eV by relaxing.", "In r²SCAN another spin lay about as low at a charge of 0 and −1. The hybrid may not have been run with that spin, so such a charge may be more stable than it seems here."]}, "run_times": {"this_property": ["Our DFT code, r²SCAN single point (14 atoms, 36 k-points): 11 s on 4 vCPUs (Intel Xeon Platinum 8259CL).", "Our DFT code, HSE06 single point with band energies (14 atoms, 3×3×3 k-mesh, bands at 3 k-points): 88 s on 16 vCPUs (Intel Xeon).", "Our DFT code, r²SCAN single point with band energies (14 atoms, 75 k-points, bands at 4 k-points): 16 s on 4 vCPUs (Intel Xeon 6975P-C).", "Our DFT code, r²SCAN DFPT Γ-point phonons, permittivity and Born charges with their ground state (14 atoms, 36 k-points, further k-points of its own for the field's response): 51 s on 4 vCPUs (Intel Xeon 6975P-C).", "pydefect, finite-size charge corrections, 36 runs: 1 to 3 s each on 4 vCPUs, summing to 74 s.", "Its runs, timed or not, include those on the perfect crystal, and the semilocal search for the defect's structures."]}}